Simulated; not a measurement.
{"formula": "LiZnNbO4", "space_group": "P4_322", "property": "relaxed structure and ground state", "method": {"name": "r²SCAN+rVV10", "program": "dft", "in_general": "The crystal is relaxed with density functional theory in a plane-wave PAW code, using r²SCAN+rVV10, with spin. That is r²SCAN, a meta-GGA functional, with the nonlocal rVV10 term for dispersion forces. DFT starts from a learned potential's guess (PET-MAD or PET-OMat) where that lies near the starting structure, and from the starting structure too where the guess goes far. A few collinear magnetic orders are tried wherever a moment survives, and the relaxation keeps the starting symmetry unless such an order lowers it. All this is at 0 K, for perfectly ordered crystals, without zero-point energy, spin–orbit coupling or a Hubbard U."}, "values": {"volume_Å3_per_atom": 10.9, "density_g_per_cm3": 4.99, "formation_energy_eV_per_atom": -2.5, "cohesive_energy_eV_per_atom": 5.57, "band_gap_eV": 3.42, "least_direct_gap_eV": 3.57, "magnetic_order": "none"}, "structure": {"cell": {"a": 6.056, "c": 8.318}, "sites": [["Li", "4a", 0, 0.2154, 0], ["Zn", "4c", 0.2588, 0.2588, 0.625], ["Nb", "4b", 0.5, 0.2121, 0], ["O", "8d", 0.0156, 0.262, 0.2522], ["O", "8d", 0.2651, 0.4807, 0.015]], "relaxed_in": "r²SCAN+rVV10", "starting_structure": "a measured one from the Crystallography Open Database", "before_relaxation": {"space_group": "P4_322", "cell": {"a": 6.08, "c": 8.399}, "sites": [["Li", "4a", 0, 0.2254, 0], ["Zn", "4c", 0.2619, 0.2619, 0.625], ["Nb", "4b", 0.5, 0.2156, 0], ["O", "8d", 0.0186, 0.2637, 0.2549], ["O", "8d", 0.2679, 0.4794, 0.0172]]}}, "measured": ["Measured at an unlisted temperature: a = 6.080 Å and c = 8.399 Å (Marin et al., Journal of Solid State Chemistry 113, 413, 1994; COD 1544336). The relaxed volume is 1.7% smaller. In the measured cell, the relaxed fractional coordinates put every atom within 0.07 Å of its measured place."], "notes_on_the_results": {"notes": ["Relaxed LiZnNbO₄: space group P4_322, 28 atoms in the primitive cell, 10.90 Å³ per atom, 4.99 g/cm³", "Neighbours: Li has 6 O (2 at 2.00, 2 at 2.12 and 2 at 2.27 Å) [LiO₆ octahedron, uneven bonds, angles 80 to 105°]. Zn has 4 O (2 at 1.95 and 2 at 1.96 Å) [ZnO₄ tetrahedron]. Nb has 6 O (2 at 1.87, 2 at 1.98 and 2 at 2.16 Å) [NbO₆ octahedron, uneven bonds, angles 77 to 101°]. O1 has 1 Nb at 1.87 Å, 1 Zn at 1.95 Å and 2 Li at 2.00 and 2.12 Å. O2 has 1 Zn at 1.96 Å, 2 Nb at 1.98 and 2.16 Å and 1 Li at 2.27 Å. The shortest Li–Li distance is 2.78 Å, Li–Nb 2.99 Å, Nb–Nb 3.23 Å, Zn–Nb 3.37 Å, Li–Zn 3.43 Å and Zn–Zn 3.59 Å.", "Formation energy: −2.500 eV per atom, from bcc Li (space group Im-3m), hcp Zn (space group P6_3/mmc), bcc Nb (space group Im-3m) and O₂ molecules.", "Magnetism: no moments survive from a start with parallel spins.", "Band gap (r²SCAN+rVV10): 3.42 eV, indirect, from M to Γ. The least direct gap is 3.57 eV, at Γ."]}, "run_times": {"this_calculation": ["The learned potential PET-MAD, first guess at the structure, which DFT may not use (28 atoms): 12 s on 4 vCPUs (Intel Xeon).", "r²SCAN+rVV10 single point (28 atoms, 36 k-points, spin-polarised): 16 s on 4 vCPUs (AMD EPYC).", "r²SCAN+rVV10 single point (28 atoms, 150 k-points): 11 s on 16 vCPUs (Intel Xeon).", "r²SCAN+rVV10 relaxation (28 atoms, 36 k-points, 6 steps): 15 s on 16 vCPUs (Intel Xeon).", "r²SCAN+rVV10 single point with band energies, 3 runs (28 atoms, 36 k-points): from 5 s (bands at 12 k-points) to 12 s (bands at 65 k-points) on 16 vCPUs (AMD EPYC), summing to 24 s.", "Together these used 15 vCPU-minutes."]}}